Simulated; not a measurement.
{"formula": "Mg14TiVO16", "space_group": "P4/mmm", "property": "magnetic ground state among collinear orders", "method": {"name": "r²SCAN+U (U = 1.4 eV on Ti and 1 eV on V)", "program": "dft", "known_error": "On oxides and halides with a U in our tests, it told rightly whether a magnet has a net moment or is an antiferromagnet in 158 of 184, missed measured ordered moments by 0.3 μB on average, and gave an order to 10 of 11 that really have none. Its competing phases and elements may have used any of our builds. Put on one zero, their energies agreed within 0.13 meV per atom in nine of ten, but about one magnetic run in fifty ended in another state."}, "notes": ["The moments are spins alone, and a site's is that within a sphere whose radius is about 0.4 of its atom's shortest bond.", "In our tests on oxides, the gap in r²SCAN with a U missed measured ones by 0.5 eV on average, and was about as often too wide as too narrow."], "caution": "Some of these results are doubtful; see the notes after them.", "structure": {"cell": {"a": 8.469, "c": 4.233}, "sites": [["Mg", "2e", 0, 0.5, 0.5], ["Mg", "4k", 0.2506, 0.2506, 0.5], ["Mg", "4l", 0.253, 0, 0], ["Mg", "4n", 0.2494, 0.5, 0], ["Ti", "1b", 0, 0, 0.5], ["V", "1d", 0.5, 0.5, 0.5], ["O", "1a", 0, 0, 0], ["O", "1c", 0.5, 0.5, 0], ["O", "2f", 0, 0.5, 0], ["O", "4j", 0.25, 0.25, 0], ["O", "4m", 0.2575, 0, 0.5], ["O", "4o", 0.2463, 0.5, 0.5]], "relaxed_in": "r²SCAN+U (U = 1.4 eV on Ti and 1 eV on V)", "starting_structure": "a calculated one from the Materials Project"}, "values": {"magnetic_order": "antiferromagnetic", "kind_of_order_is_decided_in_this_method": true, "net_moment_μB_per_formula_unit": 0.0, "site_moments_μB": {"Ti": [1.3, -1.3], "V": [2.2, -2.2]}, "list_of_orders": [{"order": "the ground state's order (spins opposed in all of the Ti–Ti pairs at 4.24 Å, all of the V–V pairs at 4.24 Å and all of the Ti–V pairs at 5.99 Å)", "energy_meV_per_magnetic_atom": -37}, {"order": "spins opposed in all of the Ti–Ti pairs at 4.24 Å, all of the V–V pairs at 4.24 Å and half of the Ti–V pairs at 5.99 Å", "energy_meV_per_magnetic_atom": -36}, {"order": "spins opposed in all of the Ti–Ti pairs at 4.24 Å, all of the V–V pairs at 4.24 Å and none of the Ti–V pairs at 5.99 Å", "energy_meV_per_magnetic_atom": -35}, {"order": "Ti opposed to V (spins opposed in none of the Ti–Ti pairs at 4.24 Å, none of the V–V pairs at 4.24 Å and all of the Ti–V pairs at 5.99 Å)", "energy_meV_per_magnetic_atom": -1.6}, {"order": "parallel spins", "energy_meV_per_magnetic_atom": 0}]}, "ground_state": {"method": "r²SCAN+U", "program": "dft", "energy_above_hull_meV_per_atom": 49}, "notes_on_the_results": {"notes": ["By their coarse meshes of k-points, the list's energies can be several meV off.", "The lowest calculated mixture of competing phases rests on the fitted energy of V, with which that metal's compounds are usually off by 0.1 eV for each of its atoms, and seldom by over 0.3. Alloys and other metal-rich compounds of V are left out in r²SCAN+U, and one of them might lower the mixture.", "Spins are opposed in all of the Ti–Ti pairs at 4.23 Å and in all of the V–V pairs at 4.23 Å. The pairs that O bridges at over 140° are Ti–O–Ti at 4.23 Å (180°), all opposed; and V–O–V at 4.23 Å (180°), all opposed.", "This is the lowest state found from nine collinear starts. The list's distances and energies, per Ti or V atom, are from rougher runs with fewer k-points, on the structure relaxed from parallel spins. With the two compared states relaxed and with the full k-points, this state lies 37 meV per Ti or V atom below parallel spins. The list leaves out further states, from −20 up.", "The electrons with a U may settle in several states, and this is the lowest that a search found in this cell. The orbitals with a U have less symmetry than the starting structure, and the atoms were free to follow. A run that starts from free atoms' orbitals, with high parallel spins, ends instead in a metal. That lies 6 meV per atom above the lowest state that a search of the orbitals finds, with both on a starting guess that a learned potential had relaxed and DFT hadn't."]}}